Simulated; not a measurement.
{"formula": "Rh4GaAs", "space_group": "Pmc2_1", "property": "relaxed structure and formation energy", "method": {"name": "r²SCAN", "program": "dft", "known_error": "On alloys and other crystals with few anions or none in our tests, it missed measured formation enthalpies by 0.05 eV per atom and volumes by 1.5% on average. Its competing phases and elements may have used any of our builds. Put on one zero, their energies agreed within 0.13 meV per atom in nine of ten, but about one magnetic run in fifty ended in another state."}, "notes": ["A learned potential took the relaxation's first steps, and DFT finished it. No distortion of lower symmetry was looked for, except any that an order of spins or orbitals brings, so the crystal may be unstable against one.", "The hull is built from a list of measured and predicted phases of these elements, in the same method. Most of those were relaxed by a learned potential and then loosely by DFT, which in a few left the potential's cell as it was.", "In our tests the cohesive energies of 22 transition metals missed by 0.4 eV per atom on average, and a compound carries its elements' errors in proportion.", "The states at the Fermi level are averaged over about 0.1 eV.", "A label such as Rh1 counts that element's sites, in the structure's order.", "The formation energy is relative to fcc Rh, α-Ga and black As (not its usual form).", "Our list of phases has no other structure of this formula, so none was compared.", "The relaxed crystal is itself among the listed phases, one from the Materials Project."], "structure": {"cell": {"a": 4.02, "b": 7.587, "c": 5.5}, "sites": [["Rh", "2a", 0, 0.0521, 0], ["Rh", "2a", 0, 0.311, 0.3625], ["Rh", "2b", 0.5, 0.1717, 0.6805], ["Rh", "2b", 0.5, 0.4592, 0.0658], ["Ga", "2a", 0, 0.3625, 0.8091], ["As", "2b", 0.5, 0.1539, 0.2328]], "relaxed_in": "r²SCAN", "before_relaxation": {"source": "a calculated one from the Materials Project", "space_group": "Pmc2_1", "cell": {"a": 4.083, "b": 7.688, "c": 5.55}, "sites": [["Rh", "2a", 0, 0.0519, 0], ["Rh", "2a", 0, 0.3105, 0.3605], ["Rh", "2b", 0.5, 0.1705, 0.6794], ["Rh", "2b", 0.5, 0.4591, 0.0599], ["Ga", "2a", 0, 0.3624, 0.8071], ["As", "2b", 0.5, 0.1552, 0.2288]]}}, "values": {"formation_energy_eV_per_atom": -0.446, "energy_above_hull_meV_per_atom": 60, "cohesive_energy_eV_per_atom": 5.02, "band_gap_eV": 0.0, "states_at_fermi_level_per_eV_per_atom": 0.8, "unenhanced_sommerfeld_coefficient_mJ_per_K2_per_mol_of_atoms": 1.89, "density_g_per_cm3": 11.02, "volume_Å3_per_atom": 13.98, "magnetic_order": "none", "dimensions_of_bonding": 3, "is_polar": true, "nearest_neighbours_Å": {"Rh–As": 2.44, "Rh–Ga": 2.49}, "neighbours": {"Rh1": "4 As (2 at 2.51 and 2 at 2.94 Å), 1 Ga at 2.58 Å and 8 Rh at 2.80 to 2.86 Å", "Rh2": "2 As at 2.44 Å, 3 Ga (2 at 2.49 and 1 at 3.07 Å) and 8 Rh at 2.80 to 2.89 Å", "Rh3": "3 As (1 at 2.47, 1 at 2.49 and 1 at 3.04 Å), 2 Ga at 2.58 Å and 8 Rh at 2.81 to 3.04 Å", "Rh4": "1 As at 2.49 Å, 4 Ga (2 at 2.56 and 2 at 2.77 Å) and 8 Rh at 2.82 to 3.04 Å", "Ga": "10 Rh at 2.49 to 3.07 Å", "As": "10 Rh (7 at 2.44 to 2.51 and 3 at 2.94 to 3.04 Å)"}, "shortest_distances_of_other_pairs_Å": {"Ga–Ga": 3.45}, "lowest_mixture_of_other_formulas": [{"formula": "Rh2As", "space_group": "Fm-3m", "share_of_atoms": 0.5, "formation_energy_eV_per_atom": -0.525, "structure_is_from": "the Materials Project"}, {"formula": "Rh2Ga", "space_group": "Pnma", "share_of_atoms": 0.5, "formation_energy_eV_per_atom": -0.487, "structure_is_from": "Alexandria"}], "energy_above_that_mixture_meV_per_atom": 60}, "notes_on_the_results": {"notes": ["Through its 1 to 4 As, each Rh shares edges with 0 to 10 Rh, and corners with 9 to 16 Rh (Rh–As–Rh 66 to 174°). That count leaves out Ga.", "No lower state came from starting with parallel or opposed spins. The first, coarse run had moments, which died in the relaxation."]}, "run_times": {"relaxation_and_ground_state": ["The learned potential PET-MAD, first guess at the structure, which DFT may not use (12 atoms): 13 s on 4 vCPUs (Intel Xeon).", "r²SCAN single point, 11 runs (12 atoms): from 21 s (200 k-points, light settings) to 45 s (540 k-points) on 4 vCPUs (AMD EPYC), summing to 6.4 min.", "r²SCAN single point, 3 runs (12 atoms, 200 k-points, spin-polarised, light settings): 15 to 16 s each on 16 vCPUs (AMD EPYC), summing to 46 s.", "r²SCAN relaxation, 2 runs (12 atoms, 240 k-points, spin-polarised, 6 steps): 28 to 44 s each on 16 vCPUs (AMD EPYC).", "r²SCAN single point with band energies (12 atoms, 280 k-points, bands at 250 k-points): 25 s on 16 vCPUs (AMD EPYC).", "Together these used 65 vCPU-minutes."]}}